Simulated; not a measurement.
{"formula": "ZrS3", "space_group": "P2_1/m", "property": "the electronic and static permittivities, Born charges and optical vibrations at Γ", "method": {"name": "the dielectric response, starting from the crystal as relaxed in PBEsol", "program": "our DFT code", "run_in": "PBEsol", "as_run": ["Our DFT code calculated the response to a field and the vibrations at Γ by perturbation theory in PBEsol, for the relaxed crystal. The k-mesh may be coarse for the vibrations. It wasn't refined further, since a small error in their forces would change the static permittivity by under 4%."], "by_quantity": ["birefringence: PBEsol, of the electrons alone, at long wavelengths; in size", "refractive index: PBEsol, of the electrons alone, at long wavelengths"], "in_general": "Perturbation theory gives the electronic permittivity and, except in most magnets, the Born charges. Where it can't take the ground state's functional, another stands in. Harmonic vibrations give the ions' part. Against measurements, r²SCAN's electronic permittivity was typically 5% off (HSE06's 2%), at worst 31% high or 66% low, and the top frequency 3%. Across 120 crystals, r²SCAN's static permittivity was typically 4% off below 20, and 21% above. Our DFT code gives the electrons' response and force constants. A repeat uses VASP. Our own scripts take slopes where runs give only forces or Berry phases, impose symmetry and sum rules, find the modes, and apply Gonze and Lee's formulas.", "caveats": ["In our tests r²SCAN's ε∞ was 7% above measurement in GaAs, but 29% in Cu₂O, whose band edge has d states."]}, "caution": "Some of these results are doubtful; see the notes after them.", "structure": {"cell": {"a": 5.08, "b": 3.601, "c": 9.091, "beta": 97.14}, "sites": [["Zr", "2e", 0.2161, 0.25, 0.3475], ["S", "2e", 0.0272, 0.25, 0.8247], ["S", "2e", 0.6179, 0.25, 0.8248], ["S", "2e", 0.7378, 0.25, 0.4454]], "relaxed_in": "PBEsol", "starting_structure": "a calculated one from the Materials Project"}, "values": {"electronic_permittivity": 7.96, "static_permittivity": 11.0, "refractive_index": 2.822, "birefringence": 0.713, "lowest_optical_vibration_at_Γ_in_cm⁻¹": 73, "highest_vibration_at_Γ_without_the_longitudinal_shift_in_cm⁻¹": 514, "highest_vibration_at_Γ_with_the_longitudinal_shift_in_cm⁻¹": 515}, "notes_on_the_results": {"notes": ["Our DFT code calculated the response to a field and the vibrations at Γ by perturbation theory in PBEsol, for the relaxed crystal. The k-mesh may be coarse for the vibrations. It wasn't refined further, since a small error in their forces would change the static permittivity by under 4%.", "Electronic permittivity ε∞, with the ions held: 9.64 along b, and from 5.72 to 8.53 in the plane of a and c, with a mean of 7.96. Well below the gap and above the vibrations, the mean gives a refractive index of 2.822, and the birefringence is 0.713. Light that passes straight through the layers has indices of 2.920 and 3.105, which differ by 0.184. In PBEsol, whose gaps are usually too narrow, the least direct gap is only 1.07 eV, so the index and the figures that follow from it may be too large. In our tests r²SCAN's ε∞ was 7% above measurement in GaAs, but 29% in Cu₂O, whose band edge has d states.", "Born charges in e, as means over directions: Zr +3.35 (principal values +1.83, +2.60 and +5.63), S1 −0.79 (principal values −1.58, −0.72 and −0.08), S2 −0.75 (principal values −1.60, −0.64 and 0.00), S3 −1.81 (principal values −2.45, −2.02 and −0.97).", "Static permittivity, with the ions free and the cell held: 16.7 along b, and from 6.16 to 10.1 in the plane of a and c, with a mean of 11.0. For a field straight across the layers it is 6.16. Of the 3.02 that the ions add to the mean, 2.21 comes from the vibration at 244 cm⁻¹ (kinetic energy 51% Zr and 49% S) and 0.37 from that at 308 cm⁻¹ (58% S and 42% Zr). The lowest vibration that adds 0.1 or more is at 213 cm⁻¹ (100% S), and adds 0.14. The polar vibrations' mean frequency, weighted by what each adds and taken over inverse squares, is 250 cm⁻¹. That leaves out those under 213 cm⁻¹, which together add only 0.05.", "Optical vibrations at Γ, without the longitudinal shift, run from 73 to 514 cm⁻¹, and number 21. The lowest one's kinetic energy is 89% S and 11% Zr, and the highest one's 98% S. With the field that a long polar wave brings, the highest frequency in any direction is 515 cm⁻¹."], "on_the_method": {"caveats": ["In PBEsol, whose gaps are usually too narrow, the least direct gap is only 1.07 eV, so the index and the figures that follow from it may be too large."]}}, "run_times": {"this_calculation": ["Our DFT code, PBEsol DFPT Γ-point phonons, permittivity and Born charges with their ground state (8 atoms, 150 k-points, further k-points of its own for the field's response): 21 s on 16 vCPUs (AMD EPYC)."]}}